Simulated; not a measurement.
{"material": "Mo(110) on Al-ended Ti₂AlN(0001) (211 MAX structure)", "family": "metal films on ceramics with which they would react", "design": {"metal": "Mo(110)", "substrate": "Ti2AlN(0001):Al"}, "interface": "Mo(110) on Al-ended Ti₂AlN(0001) (211 MAX structure)", "metal_structure": "bcc", "model": "A clean film on a clean face, at 0 K. It is strained to a common cell with at least six of its atoms to a layer, and never to a smaller one or a multiple of that, even where the two lattices match, so it usually meets the face at many different sites. The work of adhesion is the work to part them, or twice the metal's surface energy if that is less. The contact angle follows from it by the Young–Dupré equation.", "method": "r²SCAN+rVV10 with PAW at 450 eV, in the DFT code. The learned potential PET-MAD searched for the face's reconstruction and the film's placing, and DFT relaxed the lowest that it found, with the ceramic's lower half held and the film's outer layers rigid. There is no dipole correction. Each material's crystal and surface energy, and an insulator's band edges, were calculated once beforehand, and aren't among this design's timed runs.", "check_against_measurements": {"summary": "This method failed its check. On 45 pairs that would react, changes in the work of adhesion were 1.3 J/m² from those of liquid drops, mostly read at second hand, where 0.45 was allowed and predicting none gives 0.94. Under half of the large changes had the right sign. The drops' works were divided by 0.78, for temperature. A real drop lies on the products of its reaction, while this film lies on the unreacted crystal. The angle was not scored, and the height and any barrier are unchecked.", "properties": {}}, "warnings": ["This face's ending names its highest atoms, or an ionic crystal's highest cation, which needn't make up its whole outer plane."], "work_of_adhesion_J_per_m2": 4.65, "work_to_part_J_per_m2": 4.65, "work_to_part_before_sides_relax_J_per_m2": 4.79, "work_to_part_by_PET_MAD_J_per_m2": 4.14, "given_back_as_sides_relax_J_per_m2": {"film": 0.07, "ceramic": 0.07}, "contact_angle_degrees": 68, "metal_surface_energy_J_per_m2": 3.37, "ceramic_surface_energy_mean_of_both_faces_J_per_m2": 2.55, "first_layer_above_highest_ceramic_atom_angstrom": 2.18, "first_layer_to_nearest_ceramic_atom": {"Mo–Al": {"least_angstrom": 2.64, "mean_angstrom": 2.68, "film_atoms": 11, "film_atoms_near_the_least": 11, "near_means_within_angstrom": 0.35}, "Mo–Ti": {"least_angstrom": 4.47, "mean_angstrom": 4.57, "film_atoms": 11, "film_atoms_near_the_least": 11, "near_means_within_angstrom": 0.35}, "Mo–N": {"least_angstrom": 5.7, "mean_angstrom": 5.76, "film_atoms": 11, "film_atoms_near_the_least": 11, "near_means_within_angstrom": 0.35}}, "in_the_top_angstrom_of_a_cell_of_the_bare_face": "1 Al", "area_angstrom2": 76.4, "film_principal_strains": [0.0075, -0.0129], "angle_as_laid_between_film_shortest_in_plane_bond_and_face_shortest_repeat_degrees": 0.0, "k_mesh": [5, 2, 1], "crystals": ["Ti₂AlN is indexed in P63/mmc, with a = 2.971 Å, c = 13.601 Å, as DFT relaxed it. It started from the Materials Project's entry mp-4978, which PET-MAD relaxed first."], "structure_relaxed_by_PET_MAD": {"cell_angstrom": [[4.456, 2.573, 0.0], [-7.427, 12.864, 0.0], [0.0, 0.0, 31.286]], "elements": ["Al", "Al", "Al", "Al", "Al", "Al", "Al", "Al", "Al", "Al", "Ti", "Ti", "Ti", "Ti", "Ti", "Ti", "Ti", "Ti", "Ti", "Ti", "N", "N", "N", "N", "N", "N", "N", "N", "N", "N", "Ti", "Ti", "Ti", "Ti", "Ti", "Ti", "Ti", "Ti", "Ti", "Ti", "Al", "Al", "Al", "Al", "Al", "Al", "Al", "Al", "Al", "Al", "Ti", "Ti", "Ti", "Ti", "Ti", "Ti", "Ti", "Ti", "Ti", "Ti", "N", "N", "N", "N", "N", "N", "N", "N", "N", "N", "Ti", "Ti", "Ti", "Ti", "Ti", "Ti", "Ti", "Ti", "Ti", "Ti", "Mo", "Mo", "Mo", "Mo", "Mo", "Mo", "Mo", "Mo", "Mo", "Mo", "Mo", "Mo", "Mo", "Mo", "Mo", "Mo", "Mo", "Mo", "Mo", "Mo", "Mo", "Mo", "Mo", "Mo", "Mo", "Mo", "Mo", "Mo", "Mo", "Mo", "Mo", "Mo", "Mo", "Mo", "Mo", "Mo", "Mo", "Mo", "Mo", "Mo", "Mo", "Mo", "Mo", "Mo"], "positions_angstrom": [[-1.735, 11.098, 16.902], [-4.556, 11.236, 16.832], [-0.147, 8.49, 16.932], [-3.21, 8.491, 16.934], [1.513, 5.958, 16.879], [-1.532, 5.928, 16.909], [3.084, 3.501, 16.837], [0.08, 3.437, 16.854], [-2.908, 13.882, 16.82], [1.615, 0.987, 16.828], [-4.489, 9.42, 14.611], [-2.968, 12.02, 14.589], [-3.017, 6.833, 14.622], [-1.537, 9.406, 14.622], [-1.485, 4.275, 14.602], [-0.026, 6.837, 14.613], [0.044, 1.733, 14.58], [1.511, 4.289, 14.59], [-5.907, 12.038, 14.567], [3.02, 1.745, 14.57], [-5.941, 10.297, 13.424], [-4.435, 12.88, 13.405], [-4.49, 7.7, 13.454], [-2.993, 10.284, 13.444], [-2.991, 5.131, 13.449], [-1.518, 7.698, 13.455], [-1.471, 2.579, 13.422], [-0.002, 5.141, 13.437], [0.028, 0.02, 13.399], [1.511, 2.588, 13.408], [-1.496, 11.134, 12.278], [-4.452, 11.14, 12.265], [-0.024, 8.562, 12.288], [-2.992, 8.559, 12.286], [1.478, 6.004, 12.274], [-1.505, 5.995, 12.283], [2.986, 3.445, 12.256], [0.005, 3.44, 12.264], [-2.955, 13.725, 12.254], [1.506, 0.87, 12.251], [-4.456, 9.434, 10.035], [-2.971, 12.007, 10.035], [-2.971, 6.861, 10.035], [-1.485, 9.434, 10.035], [-1.485, 4.288, 10.035], [0.0, 6.861, 10.035], [0.0, 1.715, 10.035], [1.486, 4.288, 10.035], [-5.942, 12.007, 10.035], [2.971, 1.715, 10.035], [-1.487, 11.151, 7.791], [-4.458, 11.151, 7.791], [-0.002, 8.578, 7.791], [-2.973, 8.578, 7.791], [1.484, 6.005, 7.791], [-1.487, 6.005, 7.791], [2.969, 3.432, 7.791], [-0.002, 3.432, 7.791], [-2.973, 13.724, 7.791], [1.484, 0.859, 7.791], [-1.488, 12.866, 6.629], [-4.459, 12.866, 6.629], [-0.002, 10.294, 6.629], [-2.973, 10.294, 6.629], [1.483, 7.721, 6.629], [-1.488, 7.721, 6.629], [2.969, 5.148, 6.629], [-0.002, 5.148, 6.629], [4.454, 2.575, 6.629], [1.483, 2.575, 6.629], [-4.458, 9.436, 5.5], [-2.973, 12.009, 5.5], [-2.973, 6.863, 5.5], [-1.487, 9.436, 5.5], [-1.487, 4.29, 5.5], [-0.002, 6.863, 5.5], [-0.002, 1.717, 5.5], [1.484, 4.29, 5.5], [-5.944, 12.009, 5.5], [2.969, 1.717, 5.5], [-1.007, 14.959, 19.063], [-2.283, 12.635, 19.088], [0.897, 12.892, 19.087], [-2.748, 17.127, 19.025], [-4.128, 14.744, 19.035], [-4.393, 19.308, 19.056], [-5.801, 16.938, 19.035], [-6.078, 21.4, 19.114], [-2.996, 21.654, 19.087], [-7.845, 23.432, 19.114], [-4.725, 23.701, 19.129], [0.632, 15.134, 21.299], [-0.704, 12.798, 21.31], [-2.042, 10.465, 21.324], [-1.131, 17.24, 21.281], [-2.484, 14.901, 21.29], [-2.855, 19.356, 21.294], [-4.223, 17.011, 21.282], [-4.589, 21.466, 21.333], [-5.946, 19.127, 21.313], [-6.355, 23.572, 21.337], [-7.697, 21.233, 21.343], [-0.902, 15.029, 23.563], [-2.253, 12.69, 23.563], [0.853, 12.924, 23.563], [-2.658, 17.134, 23.563], [-4.008, 14.795, 23.563], [-4.413, 19.239, 23.563], [-5.764, 16.9, 23.563], [-6.169, 21.344, 23.563], [-3.063, 21.578, 23.563], [-7.924, 23.449, 23.563], [-4.818, 23.683, 23.563], [0.651, 15.146, 25.786], [-0.7, 12.807, 25.786], [-2.05, 10.468, 25.786], [-1.105, 17.251, 25.786], [-2.455, 14.912, 25.786], [-2.86, 19.356, 25.786], [-4.211, 17.017, 25.786], [-4.616, 21.461, 25.786], [-5.966, 19.122, 25.786], [-6.371, 23.566, 25.786], [-7.722, 21.227, 25.786]]}, "structure_relaxed_by_DFT": {"cell_angstrom": [[4.456, 2.573, 0.0], [-7.427, 12.864, 0.0], [0.0, 0.0, 31.286]], "elements": ["Al", "Al", "Al", "Al", "Al", "Al", "Al", "Al", "Al", "Al", "Ti", "Ti", "Ti", "Ti", "Ti", "Ti", "Ti", "Ti", "Ti", "Ti", "N", "N", "N", "N", "N", "N", "N", "N", "N", "N", "Ti", "Ti", "Ti", "Ti", "Ti", "Ti", "Ti", "Ti", "Ti", "Ti", "Al", "Al", "Al", "Al", "Al", "Al", "Al", "Al", "Al", "Al", "Ti", "Ti", "Ti", "Ti", "Ti", "Ti", "Ti", "Ti", "Ti", "Ti", "N", "N", "N", "N", "N", "N", "N", "N", "N", "N", "Ti", "Ti", "Ti", "Ti", "Ti", "Ti", "Ti", "Ti", "Ti", "Ti", "Mo", "Mo", "Mo", "Mo", "Mo", "Mo", "Mo", "Mo", "Mo", "Mo", "Mo", "Mo", "Mo", "Mo", "Mo", "Mo", "Mo", "Mo", "Mo", "Mo", "Mo", "Mo", "Mo", "Mo", "Mo", "Mo", "Mo", "Mo", "Mo", "Mo", "Mo", "Mo", "Mo", "Mo", "Mo", "Mo", "Mo", "Mo", "Mo", "Mo", "Mo", "Mo", "Mo", "Mo"], "positions_angstrom": [[-1.723, 11.081, 16.875], [-4.532, 11.243, 16.811], [-0.177, 8.478, 16.911], [-3.227, 8.469, 16.912], [1.484, 5.988, 16.87], [-1.568, 5.94, 16.893], [3.093, 3.541, 16.834], [0.068, 3.475, 16.849], [-2.889, 13.898, 16.802], [1.63, 1.02, 16.82], [-4.478, 9.43, 14.605], [-2.959, 12.033, 14.583], [-3.012, 6.822, 14.623], [-1.527, 9.402, 14.617], [-1.484, 4.264, 14.608], [-0.024, 6.825, 14.618], [0.043, 1.725, 14.58], [1.511, 4.28, 14.594], [-5.905, 12.043, 14.565], [3.019, 1.743, 14.567], [-5.932, 10.303, 13.424], [-4.43, 12.884, 13.405], [-4.482, 7.7, 13.46], [-2.983, 10.288, 13.447], [-2.988, 5.122, 13.454], [-1.512, 7.692, 13.46], [-1.469, 2.571, 13.425], [-0.0, 5.132, 13.44], [0.031, 0.019, 13.401], [1.513, 2.583, 13.41], [-1.487, 11.136, 12.27], [-4.443, 11.144, 12.258], [-0.018, 8.561, 12.283], [-2.985, 8.56, 12.28], [1.481, 6.002, 12.272], [-1.5, 5.993, 12.28], [2.988, 3.444, 12.25], [0.007, 3.437, 12.261], [-2.949, 13.728, 12.247], [1.508, 0.871, 12.245], [-4.456, 9.434, 10.035], [-2.971, 12.007, 10.035], [-2.971, 6.861, 10.035], [-1.485, 9.434, 10.035], [-1.485, 4.288, 10.035], [0.0, 6.861, 10.035], [0.0, 1.715, 10.035], [1.486, 4.288, 10.035], [-5.942, 12.007, 10.035], [2.971, 1.715, 10.035], [-1.487, 11.151, 7.791], [-4.458, 11.151, 7.791], [-0.002, 8.578, 7.791], [-2.973, 8.578, 7.791], [1.484, 6.005, 7.791], [-1.487, 6.005, 7.791], [2.969, 3.432, 7.791], [-0.002, 3.432, 7.791], [-2.973, 13.724, 7.791], [1.484, 0.859, 7.791], [-1.488, 12.866, 6.629], [-4.459, 12.866, 6.629], [-0.002, 10.294, 6.629], [-2.973, 10.294, 6.629], [1.483, 7.721, 6.629], [-1.488, 7.721, 6.629], [2.969, 5.148, 6.629], [-0.002, 5.148, 6.629], [4.454, 2.575, 6.629], [1.483, 2.575, 6.629], [-4.458, 9.436, 5.5], [-2.973, 12.009, 5.5], [-2.973, 6.863, 5.5], [-1.487, 9.436, 5.5], [-1.487, 4.29, 5.5], [-0.002, 6.863, 5.5], [-0.002, 1.717, 5.5], [1.484, 4.29, 5.5], [-5.944, 12.009, 5.5], [2.969, 1.717, 5.5], [-1.014, 14.979, 19.076], [-2.314, 12.65, 19.095], [0.859, 12.908, 19.114], [-2.746, 17.133, 19.049], [-4.121, 14.761, 19.057], [-4.419, 19.29, 19.068], [-5.812, 16.93, 19.055], [-6.115, 21.398, 19.113], [-3.033, 21.638, 19.09], [-7.88, 23.462, 19.135], [-4.761, 23.721, 19.13], [0.617, 15.147, 21.288], [-0.725, 12.803, 21.3], [-2.064, 10.463, 21.316], [-1.142, 17.259, 21.279], [-2.495, 14.918, 21.284], [-2.872, 19.378, 21.283], [-4.237, 17.031, 21.277], [-4.606, 21.484, 21.309], [-5.964, 19.147, 21.296], [-6.371, 23.571, 21.324], [-7.713, 21.243, 21.321], [-0.916, 15.039, 23.521], [-2.267, 12.7, 23.521], [0.839, 12.934, 23.521], [-2.672, 17.144, 23.521], [-4.022, 14.805, 23.521], [-4.427, 19.249, 23.521], [-5.778, 16.91, 23.521], [-6.183, 21.354, 23.521], [-3.077, 21.588, 23.521], [-7.938, 23.459, 23.521], [-4.832, 23.693, 23.521], [0.637, 15.156, 25.743], [-0.714, 12.817, 25.743], [-2.064, 10.478, 25.743], [-1.119, 17.261, 25.743], [-2.469, 14.922, 25.743], [-2.874, 19.366, 25.743], [-4.225, 17.027, 25.743], [-4.63, 21.471, 25.743], [-5.98, 19.132, 25.743], [-6.386, 23.576, 25.743], [-7.736, 21.237, 25.743]]}, "notes_on_the_results": {"warnings": ["By PET-MAD's energies of known phases, these two would react, by 0.04 eV an atom. This is their contact before any new phase has grown."]}, "run_times": ["search of a film's placings with PET-MAD (124 atoms): 49 s on 16 vCPUs (AMD EPYC).", "r²SCAN+rVV10 relaxation of a slab, 5 runs (44 to 124 atoms): 36 to 321 s each on 16 vCPUs (AMD EPYC)."]}